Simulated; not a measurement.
{"formula": "Zr2Zn3Al", "space_group": "Pmm2", "property": "Bader charges", "method": {"name": "r²SCAN, with Bader's analysis of the density", "program": "our DFT code", "known_error": "In our tests on over 100 crystals, our DFT code's and VASP's mean charges of an element differed by 0.01 e in the median, and by about 0.3 e at most, in perchlorates, where our DFT code's match a calculation with all the electrons."}, "notes": ["Sites are numbered by element in the order of the structure's list, and are given only where an element's atoms differ by 0.05 e or more.", "A Bader charge is not an oxidation state: in a salt it's usually smaller, and in an alloy it also counts how the atoms share the space.", "Our own script averages the atoms' charges, and gives any maximum of the density on a bond between two like atoms of a non-metal or metalloid to those atoms.", "Electrons between the atoms, as in an electride, count as an atom's unless the density has a maximum there."], "structure": {"cell": {"a": 3.231, "b": 4.301, "c": 7.438}, "sites": [["Zr", "1a", 0, 0, 0], ["Zr", "1b", 0, 0.5, 0.4963], ["Zn", "1c", 0.5, 0, 0.3308], ["Zn", "1c", 0.5, 0, 0.662], ["Zn", "1d", 0.5, 0.5, 0.1673], ["Al", "1d", 0.5, 0.5, 0.8314]], "relaxed_in": "r²SCAN", "starting_structure": "a calculated one from the Alexandria database"}, "values": {"mean_charges_e": {"Zr": 1.31, "Zn": -0.96, "Al": 0.27}, "charges_of_unlike_sites_e": {"Zn1": -0.65, "Zn2": -1.25, "Zn3": -0.98}, "mean_basin_volumes_Å3": {"Zr": 15.9, "Zn": 18.9, "Al": 14.9}}, "ground_state": {"method": "r²SCAN", "program": "our DFT code", "energy_above_hull_meV_per_atom": 12, "magnetic_order": "none"}, "run_times": {"this_property": ["Our DFT code, r²SCAN single point with Bader charges (6 atoms, 880 k-points): 36 s on 4 vCPUs (AMD EPYC)."]}}